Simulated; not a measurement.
{"formula": "YNi4Pt8", "space_group": "I4/mmm", "property": "orbital make-up of the electronic states", "method": {"name": "r²SCAN, with Löwdin's projections of the states", "program": "our DFT code", "known_error": "In our tests on 61 crystals, our DFT code and VASP agreed within 0.05 eV on a centre and 1 point on a share nine times in ten, but another choice of orbitals often changes a share by 10 to 60% of itself, and typically moves a centre by 0.1 eV, or by 0.3 for an early metal's d and 0.7 for a metal's p."}, "notes": ["Our DFT code projects the states on free atoms' orbitals, made orthogonal by Löwdin's method, and our own script averages over energy, so counts and shares are approximate.", "A shell's centre is the mean energy of the middle 80% of its filled states, over all its element's atoms, and its marks are the means around their 10% and 90% points. Its count includes its share of the bonds, so a formally empty shell has one too.", "Energies are from the Fermi level, and states are counted down to −12 eV, or −17 for Y 4d. A shell may have gaps between its marks, so its centre is a mean and needn't be a level. Weight in a distant band can pull a mark far out, and the centre too.", "Densities of states are of both spins, and are converged to about 5%, except beside narrow peaks and in dips. Those at the Fermi level are averaged over about 0.1 eV, so beside a steep edge they take in its tail.", "The rest of the states lies in shells that aren't named, such as most elements' outer s, or in no orbital, as between the atoms. Most metals' empty p shells aren't projected on, so their neighbours' counts and shares take in part of that weight.", "The d shell of Y is wide enough to take in part of the neighbours' states, so its weight in the filled states and at the Fermi level can be too high.", "These states are calculated without spin–orbit coupling, which would split Pt 5d.", "The remaining notes are on the crystal's structure and ground state.", "r²SCAN can give a metal moments that are too large, or that the real one lacks, and can choose the wrong order."], "structure": {"cell": {"a": 8.755, "c": 5.057}, "sites": [["Y", "2a", 0, 0, 0], ["Ni", "8f", 0.25, 0.25, 0.25], ["Pt", "8i", 0.3407, 0, 0], ["Pt", "8j", 0.2793, 0.5, 0]], "relaxed_in": "r²SCAN", "starting_structure": "a calculated one from the Alexandria database"}, "values": {"filled_shells": {"Y 4d": {"electrons_per_atom": 2.0, "centre_eV": -3.35, "lower_mark_eV": -6.2, "upper_mark_eV": -0.9}, "Ni 3d": {"electrons_per_atom": 8.7, "centre_eV": -2.26, "lower_mark_eV": -4.6, "upper_mark_eV": -0.6}, "Pt 5d": {"electrons_per_atom": 9.0, "centre_eV": -3.36, "lower_mark_eV": -5.7, "upper_mark_eV": -0.8}}, "states_at_the_fermi_level_per_eV_per_atom": 0.91, "mean_states_per_eV_per_atom_in_ranges_from_the_fermi_level": {"−1.5 to 0 eV": 1.45, "−0.3 to 0 eV": 0.92, "0 to 0.3 eV": 0.85, "0 to 1.5 eV": 0.55}, "shares_at_the_fermi_level_percent": {"Pt 5d": 47, "Ni 3d": 40, "Y 4d": 2, "the rest": 10}, "states_at_the_fermi_level_per_eV_per_atom_of_its_element": {"Y 4d": 0.26, "Ni 3d": 1.19, "Pt 5d": 0.7}}, "ground_state": {"method": "r²SCAN", "program": "our DFT code", "energy_above_hull_meV_per_atom": 53, "magnetic_order": "ferromagnetic"}, "notes_on_the_results": {"notes": ["Within 1.5 eV of the Fermi level the density of states, per eV and atom and averaged over about 0.1 eV, is highest (2.06) at −1.20 eV. Within 1.5 eV of the Fermi level it is lowest (0.30) at +1.15 eV."]}, "run_times": {"this_property": ["Our DFT code, r²SCAN single point with density of states (13 atoms, 8×8×8 k-mesh, 15×15×15 k-mesh for the density of states, spin-polarised): 60 s on 16 vCPUs (AMD EPYC)."]}}